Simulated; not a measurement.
{"formula": "CuScTe2", "space_group": "P3m1", "property": "band gap", "method": {"name": "HSE06, without phonons or spin–orbit coupling, but for the values that name the coupling", "program": "dft", "known_error": "In our tests on 80 compounds of Cu or Ag, HSE06 missed the measured gap by 0.35 eV on average, and was usually too narrow."}, "notes": ["The change that spin–orbit coupling makes to the gap is from HSE06 made self-consistent with it."], "caution": "The crystal's structure or ground state is in some doubt; see the notes after the results.", "structure": {"cell": {"a": 4.19, "c": 6.726}, "sites": [["Cu", "1a", 0, 0, 0], ["Sc", "1b", "1/3", "2/3", 0.3848], ["Te", "1a", 0, 0, 0.62], ["Te", "1c", "2/3", "1/3", 0.1218]], "relaxed_in": "r²SCAN+rVV10", "starting_structure": "a calculated one from the Open Quantum Materials Database"}, "values": {"band_gap_eV": 0.83, "gap_type": "indirect", "valence_top_at": "Γ", "conduction_bottom_at": "L", "least_direct_gap_eV": 1.47, "least_direct_gap_at": "Γ", "band_gap_with_spin_orbit_eV": 0.57, "least_direct_gap_with_spin_orbit_eV": 1.2}, "ground_state": {"method": "r²SCAN+rVV10", "program": "dft", "energy_above_hull_meV_per_atom": 36, "band_gap_eV": 0.38, "band_gap_with_spin_orbit_eV": 0.15, "magnetic_order": "none"}, "notes_on_the_results": {"notes": ["The remaining notes are on the crystal's structure and ground state.", "Another structure of this formula, one built by analogy with a form of AgScS₂, in space group R3m, lies 28 meV per atom below the crystal."]}, "run_times": {"this_property": ["HSE06 single point with band energies, 2 runs (4 atoms): 8 s (48 k-points, bands at 1 k-point) and 26 s (196 k-points, bands at 2 k-points) on 16 vCPUs (AMD EPYC).", "HSE06 single point (4 atoms, 196 k-points): 13 s on 16 vCPUs (AMD EPYC).", "HSE06+SOC single point with band energies (4 atoms, 48 k-points, bands at 1 k-point): 34 s on 16 vCPUs (AMD EPYC).", "Together these used 22 vCPU-minutes."]}}